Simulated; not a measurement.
{"material": "Tm on diamond(110)", "family": "contacts to diamond", "design": {"semiconductor": "diamond", "face": "(110)", "contact": "Tm", "termination": null}, "name": "Tm on diamond(110)", "semiconductor": "diamond", "semiconductor_face": "(110)", "contact": "Tm", "contact_structure": "hcp", "contact_space_group": "P6_3/mmc", "spin": "none, so any magnetic order is left out", "terminating_element": null, "segregated_element": null, "method": "Periodic cells of alternating semiconductor and contact, each with two interfaces and its own orientation of the contact, which takes the strain. The learned potential PET-MAD chose each cell's endings and arrangement. Our DFT code then relaxed all but the semiconductor's middle in r²SCAN (PAW, 480 eV). A barrier joins r²SCAN's Fermi level to the bulk's HSE06 band edges through the electrostatic potential in that middle, with spin–orbit coupling in the valence edge. It and the interface energy are means of the cell's two interfaces. The interface energy is against the bulk semiconductor and the strained contact, whose strain energy is the learned potential's, at the chemical potentials given, which are in the middle of any range that is left free, and against the pure element for any added atoms. That with no reservoir has each cell at the potentials that favour it least, of those that the two crystals allow. A relaxation has settled once its forces are under 0.12 eV/Å and the next step promises under 0.03 eV, or once they are under 0.35 eV/Å and two steps have gained under 0.03 eV.", "check_against_measurements": {"summary": "This method failed its comparison with measurements on such contacts. Against published hole barriers of 38 contacts on bare or terminated diamond, it was 0.62 eV off (root mean square), and 0.31 eV too high on average. The difference between two contacts or terminations was 0.66 eV off, which ties with the 0.67 eV of predicting none. Compounds and interface energies are unchecked. That comparison came before terminated faces were made to keep their order, and a rerun of most of those cases was no better. The calculated gap is 5.30 eV, against a measured 5.47 (as quoted by Baumann and Nemanich, Journal of Applied Physics 83, 2072, 1998). So these values are this method's, and aren't known to be a real contact's.", "properties": {}}, "known_limit": "Where our DFT code holds a lanthanide's 4f shell in the core, it uses pslibrary's PAW files with an added f projector. That projector was set by agreement with VASP, so a repeat in VASP isn't wholly independent.", "notes": ["with one cell, the barrier is that of the arrangement found, and another search could give a different one", "the 4f electrons of Tm are held in the core, as for a trivalent atom", "every interface is clean and at 0 K; the search lets the outer 3 to 4 Å of each crystal mix, which for a reactive metal can take up most or all of the contact, as that may be only 11 Å thick", "the search is short and can miss the lowest arrangement, and the barriers have no image lowering or band bending", "the k-mesh is shifted to leave out the zone's centre, so states at a band's very edge aren't sampled; a negative barrier means that the Fermi level lies in the band, and its size is rough", "VASP supplied the band edges' small steps from the k-mesh to the true extrema, and the spin–orbit shift", "the learned potential was given Y in place of Tm"], "caution": "Some of these results are doubtful; see the notes after them.", "electron_barrier_eV": 4.03, "hole_barrier_eV": 1.27, "hse06_band_gap_eV": 5.3, "interface_energy_J_per_m2": 2.54, "interface_energy_with_no_reservoir_J_per_m2": 2.54, "values_are": "means over the cells", "cells_without_a_result": 0, "barrier_standard_error_eV": 0.14, "barrier_standard_error_is": "from the 0.14 eV by which such a contact's cells usually scatter", "chemical_potentials_against_the_elements_eV": {"C": 0.0, "Tm": 0.0}, "cells": [{"contact_face": "(10-11)", "contact_strains_percent": [6.3, -6.2], "area_angstrom2": 44.8, "formula": "C120Tm20", "electron_barrier_eV": 4.03, "hole_barrier_eV": 1.27, "interface_energy_J_per_m2": 2.54, "k_mesh": [4, 4, 1], "largest_force_eV_per_angstrom": 0.219, "relaxation_settled": true, "thickest_mixed_layer_angstrom": 0.0, "contact_atoms": 20, "contact_atoms_over_3.6_angstrom_from_the_semiconductors": 12, "structure_from_the_learned_potential": {"lattice_angstrom": [[-5.035, 3.561, 0.0], [-2.518, -7.121, 0.0], [-0.647, -3.393, 29.052]], "species": ["Tm", "Tm", "Tm", "Tm", "Tm", "Tm", "C", "C", "C", "C", "C", "C", "C", "C", "C", "C", "C", "C", "C", "C", "C", "C", "C", "C", "C", "C", "C", "C", "C", "C", "C", "C", "C", "C", "C", "C", "C", "C", "C", "C", "C", "C", "C", "C", "C", "C", "C", "C", "C", "C", "C", "C", "C", "C", "C", "C", "C", "C", "C", "C", "C", "C", "C", "C", "C", "C", "C", "C", "C", "C", "C", "C", "C", "C", "C", "C", "C", "C", "C", "C", "C", "C", "C", "C", "C", "C", "C", "C", "C", "C", "C", "C", "C", "C", "C", "C", "C", "C", "C", "C", "C", "C", "C", "C", "C", "C", "C", "C", "C", "C", "C", "C", "C", "C", "C", "C", "C", "C", "C", "C", "C", "C", "C", "C", "C", "C", "Tm", "Tm", "Tm", "Tm", "Tm", "Tm", "Tm", "Tm", "Tm", "Tm", "Tm", "Tm", "Tm", "Tm"], "cartesian_positions_angstrom": [[-2.62, -1.336, -11.543], [-3.87, -4.914, -11.482], [-5.135, -2.688, -8.854], [-3.793, 0.67, -8.75], [-2.047, -3.152, -8.618], [-0.664, 0.292, -8.605], [-3.758, -1.755, -7.004], [-5.062, -0.9, -7.002], [-2.494, -0.873, -6.979], [-1.218, -1.718, -6.919], [-6.349, -1.773, -6.946], [-5.054, -4.482, -6.911], [-2.573, -4.524, -6.873], [-5.0, 2.625, -6.817], [-3.821, -5.299, -6.867], [-3.768, 1.846, -6.796], [-5.047, 0.001, -5.701], [-3.786, -2.657, -5.697], [-1.272, -2.678, -5.687], [-5.049, -3.518, -5.688], [-2.536, -3.541, -5.677], [-2.52, -0.003, -5.667], [-3.774, 0.86, -5.652], [-6.306, -2.662, -5.669], [-1.279, 0.874, -5.65], [-2.524, -7.096, -5.638], [-5.044, -0.89, -4.422], [-3.783, -1.778, -4.418], [-5.039, -4.44, -4.414], [-2.52, -0.9, -4.412], [-1.259, -1.785, -4.41], [-2.53, -4.441, -4.407], [-6.301, -1.77, -4.408], [-5.034, 2.67, -4.394], [-3.789, -5.339, -4.401], [-3.775, 1.772, -4.394], [-2.518, 0.0, -3.147], [-3.777, -2.67, -3.147], [-5.036, -3.561, -3.147], [-3.777, 0.89, -3.147], [0.0, 0.0, -3.147], [-1.259, -2.67, -3.147], [-2.518, -3.561, -3.147], [-1.259, 0.89, -3.147], [-5.036, 0.0, -3.147], [-6.294, -2.67, -3.147], [-3.777, -5.341, -1.888], [-2.518, -0.89, -1.888], [-3.777, -1.78, -1.888], [-5.036, -4.451, -1.888], [-6.294, -1.78, -1.888], [-5.036, 2.67, -1.888], [-1.259, -1.78, -1.888], [-2.518, -4.451, -1.888], [-3.777, 1.78, -1.888], [-5.036, -0.89, -1.888], [-2.518, -3.561, -0.629], [-1.259, 0.89, -0.629], [-2.518, 0.0, -0.629], [-3.777, -2.67, -0.629], [-5.036, 0.0, -0.629], [-6.294, -2.67, -0.629], [0.0, 0.0, -0.629], [-1.259, -2.67, -0.629], [-5.036, -3.561, -0.629], [-3.777, 0.89, -0.629], [-1.259, -1.78, 0.629], [-2.518, -4.451, 0.629], [-3.777, -5.341, 0.629], [-2.518, -0.89, 0.629], [-3.777, 1.78, 0.629], [-5.036, -0.89, 0.629], [-6.294, -1.78, 0.629], [-5.036, 2.67, 0.629], [-3.777, -1.78, 0.629], [-5.036, -4.451, 0.629], [0.0, 0.0, 1.888], [-1.259, -2.67, 1.888], [-2.518, -3.561, 1.888], [-1.259, 0.89, 1.888], [-5.036, -3.561, 1.888], [-3.777, 0.89, 1.888], [-5.036, 0.0, 1.888], [-6.294, -2.67, 1.888], [-2.518, 0.0, 1.888], [-3.777, -2.67, 1.888], [-6.294, -1.78, 3.147], [-5.036, 2.67, 3.147], [-1.259, -1.78, 3.147], [-2.518, -4.451, 3.147], [-3.777, -1.78, 3.147], [-5.036, -4.451, 3.147], [-3.777, 1.78, 3.147], [-5.036, -0.89, 3.147], [-3.777, -5.341, 3.147], [-2.518, -0.89, 3.147], [-5.035, -3.558, 4.385], [-1.257, 0.891, 4.406], [-6.295, -2.662, 4.398], [-0.002, -0.003, 4.407], [-2.517, -0.002, 4.407], [-3.776, -2.655, 4.412], [-5.04, 0.005, 4.421], [-2.52, -3.544, 4.405], [-1.262, -2.66, 4.425], [-3.783, 0.882, 4.413], [-5.041, -4.478, 5.631], [-3.764, -5.319, 5.647], [-6.313, -1.738, 5.646], [-2.528, -4.435, 5.662], [-3.78, 1.776, 5.673], [-3.778, -1.74, 5.685], [-2.506, -0.883, 5.686], [-5.031, 2.645, 5.692], [-5.048, -0.872, 5.707], [-1.261, -1.775, 5.703], [-5.066, -3.494, 6.765], [-6.293, -2.725, 6.8], [-1.206, 0.887, 6.901], [-3.821, -2.731, 6.886], [-2.462, 0.084, 6.912], [-2.496, -7.073, 6.917], [-2.568, -3.56, 6.959], [-3.742, 0.898, 6.971], [-1.305, -2.694, 6.99], [-5.036, 0.016, 7.012], [-4.578, -4.698, 8.606], [-3.232, -1.236, 8.625], [-6.548, -1.553, 8.744], [-5.12, 1.826, 8.86], [-1.42, 0.5, 11.474], [-2.633, -3.103, 11.539], [-4.598, -0.391, 11.943], [-5.88, -3.919, 11.928], [-1.972, -5.223, 14.295], [-0.723, -1.664, 14.302], [-3.949, -2.591, 14.763], [-2.68, 0.979, 14.754], [-6.346, -3.873, 17.131], [-5.075, -0.314, 17.123]]}, "structure_relaxed_in_r2scan": {"lattice_angstrom": [[-5.035, 3.561, 0.0], [-2.518, -7.121, 0.0], [-0.192, -2.92, 28.511]], "species": ["Tm", "Tm", "Tm", "Tm", "Tm", "Tm", "C", "C", "C", "C", "C", "C", "C", "C", "C", "C", "C", "C", "C", "C", "C", "C", "C", "C", "C", "C", "C", "C", "C", "C", "C", "C", "C", "C", "C", "C", "C", "C", "C", "C", "C", "C", "C", "C", "C", "C", "C", "C", "C", "C", "C", "C", "C", "C", "C", "C", "C", "C", "C", "C", "C", "C", "C", "C", "C", "C", "C", "C", "C", "C", "C", "C", "C", "C", "C", "C", "C", "C", "C", "C", "C", "C", "C", "C", "C", "C", "C", "C", "C", "C", "C", "C", "C", "C", "C", "C", "C", "C", "C", "C", "C", "C", "C", "C", "C", "C", "C", "C", "C", "C", "C", "C", "C", "C", "C", "C", "C", "C", "C", "C", "C", "C", "C", "C", "C", "C", "Tm", "Tm", "Tm", "Tm", "Tm", "Tm", "Tm", "Tm", "Tm", "Tm", "Tm", "Tm", "Tm", "Tm"], "cartesian_positions_angstrom": [[-3.005, -1.516, -11.447], [-4.306, -5.018, -11.41], [-5.413, -2.806, -8.691], [-4.204, 0.547, -8.688], [-2.366, -2.988, -8.529], [-0.987, 0.285, -8.521], [-3.806, -1.769, -6.966], [-5.089, -0.931, -6.969], [-2.531, -0.889, -6.982], [-1.207, -1.732, -6.952], [-6.356, -1.763, -6.855], [-5.028, -4.487, -6.867], [-2.55, -4.539, -6.831], [-4.974, 2.628, -6.867], [-3.798, -5.26, -6.812], [-3.74, 1.848, -6.83], [-5.045, 0.003, -5.699], [-3.785, -2.656, -5.677], [-1.253, -2.666, -5.688], [-5.036, -3.523, -5.657], [-2.524, -3.516, -5.673], [-2.521, -0.012, -5.684], [-3.772, 0.856, -5.67], [-6.3, -2.682, -5.647], [-1.264, 0.855, -5.659], [-2.508, -7.108, -5.652], [-5.039, -0.885, -4.417], [-3.781, -1.772, -4.409], [-5.033, -4.456, -4.405], [-2.524, -0.894, -4.414], [-1.263, -1.776, -4.409], [-2.514, -4.446, -4.407], [-6.293, -1.772, -4.398], [-5.038, 2.66, -4.402], [-3.774, -5.334, -4.4], [-3.778, 1.778, -4.402], [-2.518, 0.0, -3.147], [-3.777, -2.67, -3.147], [-5.036, -3.561, -3.147], [-3.777, 0.89, -3.147], [0.0, 0.0, -3.147], [-1.259, -2.67, -3.147], [-2.518, -3.561, -3.147], [-1.259, 0.89, -3.147], [-5.036, 0.0, -3.147], [-6.294, -2.67, -3.147], [-3.777, -5.341, -1.888], [-2.518, -0.89, -1.888], [-3.777, -1.78, -1.888], [-5.036, -4.451, -1.888], [-6.294, -1.78, -1.888], [-5.036, 2.67, -1.888], [-1.259, -1.78, -1.888], [-2.518, -4.451, -1.888], [-3.777, 1.78, -1.888], [-5.036, -0.89, -1.888], [-2.518, -3.561, -0.629], [-1.259, 0.89, -0.629], [-2.518, 0.0, -0.629], [-3.777, -2.67, -0.629], [-5.036, 0.0, -0.629], [-6.294, -2.67, -0.629], [0.0, 0.0, -0.629], [-1.259, -2.67, -0.629], [-5.036, -3.561, -0.629], [-3.777, 0.89, -0.629], [-1.259, -1.78, 0.629], [-2.518, -4.451, 0.629], [-3.777, -5.341, 0.629], [-2.518, -0.89, 0.629], [-3.777, 1.78, 0.629], [-5.036, -0.89, 0.629], [-6.294, -1.78, 0.629], [-5.036, 2.67, 0.629], [-3.777, -1.78, 0.629], [-5.036, -4.451, 0.629], [0.0, 0.0, 1.888], [-1.259, -2.67, 1.888], [-2.518, -3.561, 1.888], [-1.259, 0.89, 1.888], [-5.036, -3.561, 1.888], [-3.777, 0.89, 1.888], [-5.036, 0.0, 1.888], [-6.294, -2.67, 1.888], [-2.518, 0.0, 1.888], [-3.777, -2.67, 1.888], [-6.294, -1.78, 3.147], [-5.036, 2.67, 3.147], [-1.259, -1.78, 3.147], [-2.518, -4.451, 3.147], [-3.777, -1.78, 3.147], [-5.036, -4.451, 3.147], [-3.777, 1.78, 3.147], [-5.036, -0.89, 3.147], [-3.777, -5.341, 3.147], [-2.518, -0.89, 3.147], [-5.037, -3.557, 4.401], [-1.26, 0.878, 4.398], [-6.293, -2.676, 4.397], [-0.0, -0.004, 4.41], [-2.519, -0.0, 4.411], [-3.775, -2.667, 4.405], [-5.037, 0.009, 4.413], [-2.519, -3.549, 4.402], [-1.262, -2.668, 4.412], [-3.779, 0.885, 4.414], [-5.037, -4.492, 5.652], [-3.761, -5.332, 5.646], [-6.294, -1.753, 5.652], [-2.522, -4.466, 5.646], [-3.78, 1.768, 5.687], [-3.78, -1.741, 5.677], [-2.508, -0.885, 5.69], [-5.034, 2.634, 5.681], [-5.042, -0.881, 5.68], [-1.269, -1.778, 5.694], [-5.048, -3.494, 6.824], [-6.28, -2.734, 6.809], [-1.189, 0.867, 6.864], [-3.803, -2.756, 6.83], [-2.456, 0.058, 6.95], [-2.484, -7.07, 6.895], [-2.574, -3.54, 6.874], [-3.781, 0.877, 6.983], [-1.32, -2.722, 6.946], [-5.064, 0.001, 6.979], [-4.759, -5.038, 8.528], [-3.53, -1.202, 8.537], [-6.708, -1.364, 8.624], [-5.348, 2.007, 8.703], [-1.483, 0.601, 11.408], [-2.648, -3.012, 11.431], [-4.627, -0.204, 11.754], [-5.941, -3.719, 11.673], [-1.97, -5.064, 14.078], [-0.724, -1.496, 14.078], [-3.935, -2.366, 14.441], [-2.665, 1.235, 14.428], [-6.284, -3.699, 16.812], [-5.051, -0.049, 16.789]]}}], "notes_on_the_results": {"notes": ["the learned potential has this contact's own cell up to 4% from r²SCAN's, so its choice of cells, and the strain energy that the interface energy rests on, are less sure"]}, "run_times": ["structure search with the learned potential PET-MAD (140 atoms): 822 s on 16 vCPUs (AMD EPYC).", "r²SCAN relaxation in our DFT code (140 atoms): 211 s on 16 vCPUs (Intel Xeon).", "r²SCAN single point in our DFT code (140 atoms): 158 s on 16 vCPUs (AMD EPYC)."]}